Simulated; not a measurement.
{"material": "amorphous Fe₆₅Si₃₅", "nominal_atomic_percent": {"Fe": 65.0, "Si": 35.0}, "how_its_cells_were_made": "The learned potential PET-OMat-S 1.0 cooled 4 melts of about 100 atoms (starting temperature 1700 K) at 18 K/ps, with its pressure corrected to DFT's, to 45% of their starting temperature, and then to 300 K in a few ps. VASP, in r²SCAN at one k-point, with collinear spin from a ferromagnetic start, then relaxed each glass's atoms and volume at 0 K. So fast a quench leaves more disorder than a real glass has, and the composition may really crystallise or unmix.", "cell": "Number 3 of 4. One cell's values scatter about the glass's.", "atoms_in_the_cell": {"Fe": 65, "Si": 35}, "structure": {"method": "A learned potential's quench, relaxed in r²SCAN by VASP.", "cubic_cell_side_angstrom": 10.57, "positions_angstrom": {"Fe": [[9.04, 5.77, 1.44], [5.24, 8.71, 7.79], [1.6, 9.61, 5.76], [1.56, 4.53, 4.09], [10.3, 1.45, 5.65], [3.92, 9.83, 1.23], [9.14, 9.77, 4.65], [5.79, 5.53, 4.95], [9.24, 9.28, 8.79], [4.59, 0.57, 9.39], [4.45, 4.84, 0.16], [2.53, 7.88, 7.51], [6.78, 8.12, 4.47], [0.12, 9.33, 0.32], [5.2, 5.63, 2.43], [2.99, 4.79, 8.06], [8.79, 5.29, 9.63], [8.05, 1.61, 1.37], [1.96, 2.18, 8.9], [4.31, 3.36, 4.22], [3.79, 1.29, 2.77], [7.85, 9.41, 0.51], [0.64, 8.67, 2.98], [7.79, 8.95, 6.71], [3.4, 1.97, 0.54], [8.76, 3.98, 3.02], [0.53, 6.69, 0.71], [4.12, 6.69, 6.24], [4.04, 7.78, 3.17], [7.03, 4.22, 1.26], [10.32, 5.72, 5.48], [5.97, 2.42, 10.52], [4.18, 9.0, 5.52], [8.14, 4.76, 5.28], [8.83, 8.04, 2.38], [0.57, 5.75, 8.4], [7.2, 4.66, 7.47], [10.42, 2.18, 2.76], [2.09, 1.92, 4.55], [7.52, 10.17, 2.84], [4.91, 6.54, 8.89], [2.57, 6.49, 9.89], [8.27, 1.93, 4.4], [7.02, 0.02, 9.07], [5.59, 0.35, 6.96], [7.38, 7.48, 8.77], [8.05, 0.85, 6.95], [3.94, 2.21, 7.02], [2.03, 7.44, 4.67], [5.17, 9.93, 3.39], [6.35, 2.64, 5.78], [1.6, 0.42, 1.97], [3.35, 8.83, 9.55], [0.47, 1.96, 0.35], [10.25, 1.52, 8.21], [2.56, 5.86, 1.91], [6.8, 6.65, 0.5], [1.23, 10.04, 8.34], [8.22, 2.77, 9.38], [0.51, 4.41, 1.87], [0.77, 3.62, 6.85], [2.06, 4.16, 10.53], [6.19, 1.66, 3.18], [0.03, 7.84, 6.79], [4.35, 7.31, 0.78]], "Si": [[3.59, 5.65, 4.14], [2.15, 0.19, 10.31], [1.7, 1.27, 6.8], [3.4, 10.2, 7.42], [9.27, 3.54, 0.77], [4.48, 1.04, 5.0], [0.75, 7.94, 9.15], [6.49, 4.7, 9.58], [10.01, 10.1, 6.81], [7.44, 6.09, 3.12], [2.79, 9.76, 3.64], [0.02, 3.68, 9.18], [10.18, 3.51, 4.76], [5.73, 8.77, 10.1], [5.94, 0.36, 1.09], [9.07, 7.53, 10.45], [4.81, 3.32, 1.9], [9.68, 10.47, 2.05], [8.83, 3.06, 6.87], [6.57, 3.84, 3.65], [6.26, 2.28, 8.14], [6.84, 0.02, 5.04], [9.17, 0.6, 10.12], [0.55, 0.23, 3.99], [4.08, 3.09, 9.22], [1.77, 5.92, 6.43], [0.15, 6.35, 3.19], [6.48, 6.92, 6.64], [2.14, 2.89, 2.27], [8.98, 6.17, 7.4], [9.05, 7.47, 4.81], [6.21, 8.25, 2.09], [2.85, 3.82, 5.88], [5.02, 4.48, 6.95], [2.21, 8.28, 1.24]]}}, "density": {"method": "The volume that VASP's r²SCAN gave after the learned potential's quench.", "known_error": "Against 31 measured amorphous metals it was 3% high on average, and its root-mean-square error in a change was 9%.", "g_per_cm3": 6.49}}